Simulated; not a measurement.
{"formula": "Mg6Rh5In", "space_group": "Immm", "property": "optical response and colour of a metal", "method": {"name": "r²SCAN", "program": "dft", "known_error": "In our tests on 21 metals, its reflectance near 633 nm missed the measured one by 4 percentage points in the median, but by 19 to 28 in copper, TiN and AuAl₂, and in an earlier test by 38 in VN."}, "notes": ["The spectrum is that of independent particles, without local fields or spin–orbit coupling. The free electrons' damping isn't calculated, but taken as 0.1 eV. The transitions between bands are smeared by 0.1 eV, and their lifetimes, which would smooth peaks and dips, are left out.", "A reflectance is a flat surface's at normal incidence, and the colour is that of its mirror reflection in daylight. They and ε are means over polarisations. The film is free-standing and has that mean ε, and the sunlight is AM1.5G. The sphere is far smaller than the wavelength, and a value for a range is a mean over photon energy.", "The lowest plasmon is taken as the first energy at which ε₁ rises through zero with an ε₂ under 2, or under 5 if that zero is sharp. The strongest peak of energy loss can lie far higher. Over 8 eV ε₁ often grazes zero, so the plasmon can be many eV wide, and another zero could have counted. Its energy hasn't been tested against measurement."], "values": {"unscreened_plasma_energy_of_free_electrons_eV": 4.28, "least_unscreened_plasma_energy_over_polarisations_eV": 3.94, "polarisation_of_plasmon_and_onset": "along a", "lowest_plasmon_eV": 14.7, "interband_onset_eV": null, "reflectance_percent": {"450 nm": 53, "550 nm": 64, "633 nm": 66, "650 nm": 65}, "permittivity_at_633_nm": {"ε1": -10, "ε2": 19}, "interband_ε2": {"0.5 eV": 66, "0.75 eV": 39, "1 eV": 36, "1.25 eV": 37, "1.5 eV": 28, "2 eV": 18, "3 eV": 7.7, "5 eV": 5.3}, "plasmonic_quality_−ε1/ε2_at_633_nm": 0.56, "colour_CIELAB": {"L*": 84, "a*": -2, "b*": 9, "C*": 9}, "sunlight_absorbed_by_an_opaque_piece_percent": 36, "daylight_through_a_10_nm_film_percent": 29, "width_of_hyperbolic_range_eV": 0.0, "absorption_of_a_small_sphere_in_water_um2_per_um3": {"400 to 700 nm": 24, "700 to 1350 nm": 4.5}, "mean_interband_ε2_from_800_to_2500_nm": 39}, "structure": {"cell": {"a": 4.408, "b": 6.466, "c": 13.079}, "sites": [["Mg", "4g", 0, 0.2184, 0], ["Mg", "8l", 0, 0.2674, 0.3239], ["Rh", "2b", 0, 0.5, 0.5], ["Rh", "4i", 0, 0, 0.1699], ["Rh", "4j", 0.5, 0, 0.3491], ["In", "2c", 0.5, 0.5, 0]], "relaxed_in": "r²SCAN", "starting_structure": "a calculated one from the Alexandria database"}, "ground_state": {"method": "r²SCAN", "program": "dft", "energy_above_hull_meV_per_atom": 6, "magnetic_order": "none"}, "notes_on_the_results": {"notes": ["The free electrons' plasma energy is 4.28 eV (4.7 along a, 3.9 along b and 4.2 along c). The plasmon is given for light polarised along a, where the crystal conducts best. That polarisation's ε₁ first rises through zero at 3.58 eV, but with an ε₂ of 6.8 that is too damped to count as a plasmon. The lowest zero that is sharp, or has little loss, is the plasmon at 14.70 eV.", "Up to 8 eV, the mean ε₂ of the transitions between bands has a local peak of 9.6 at 4.4 eV. For light polarised along a, the ε₂ of the transitions between bands is already over 1 at 0.3 eV, the lowest energy that is looked at, so no onset is given. A clear window, in which it stays under 1 just above the plasmon, is looked for only where the plasmon lies under 5 eV.", "At 633 nm, depending on the polarisation, it reflects 65% along a, 69% along b and 62% along c, a contrast of 7 points.", "Between 0.5 and 5 eV, a small sphere of it in water absorbs with its most prominent peak at 3.48 eV, where its cross-section for each volume is 48 μm² per μm³ and ε is −1.0 + 6.5i for the polarisation that absorbs most. By 5 eV that cross-section has risen further, to 100. The sphere's plasmon needs ε₁ near −3.5 and a small ε₂.", "From 3.59 eV to 3.94 eV, ε₁ is negative for one polarisation and positive for another, and that is the widest of several such stretches. But to count as hyperbolic it has to be larger in size than ε₂ in both, and no such range is 0.05 eV wide. Within that stretch it comes nearest at 3.68 eV, where ε is 0.30 + 7.1i along a, −0.19 + 7.1i along b and −0.31 + 6.5i along c."]}, "run_times": {"this_property": ["r²SCAN single point with independent-particle optics (12 atoms, 320 k-points, 160-point k-mesh for the optics, 163 bands, k·p interpolation between the k-points): 1.8 min on 4 vCPUs (AMD EPYC)."]}}